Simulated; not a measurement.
{"material": "Hf0.5Zr0.5O2 with Gd on 6.25% of the cation sites and F on 3.12% of the anion sites, stress-free", "wanted": "its permittivity, stiffness and piezoelectric constants", "series": ["Hf0.5Zr0.5O2 with 2 X on cation sites and 2 F on anion sites, in a cell of 32 formula units, stress-free: the element X changes", "Hf0.5Zr0.5O2 with n Gd on cation sites and n F on anion sites, in a cell of 32 formula units, stress-free: the number n changes", "Fluorite oxides with 2 Gd on cation sites and 2 F on anion sites, in a cell of 32 formula units, stress-free: the host changes"], "method": "Plane-wave PAW DFT in our DFT code, at 0 K, in a neutral periodic cell of 32 formula units, Hf15Zr15Gd2O62F2, with a smooth cutoff centred at 570 eV (510 in HSE06). Structures were searched with the learned potential PET-MAD, and relaxed on the forces of r²SCAN+rVV10. The cations are in one fixed quasi-random arrangement. Vacancies and guest anions are on the lowest sites that a search of each stress-free phase found. The search for the tetragonal phase leans against forms in which Hf and Zr lose their eighth bond, so such a form can lie lower. The cell's edges are relaxed and its angles held, but for the monoclinic one. The 4f shell of Gd is held in the core. Values in r²SCAN, PBEsol, LDA and HSE06 are each relaxed again in that functional, on its own lattice. Gaps are between the last filled and the first empty level on four k-points that include Γ, after a search for lower electronic states. Optical permittivities and Born charges are by perturbation theory, on k-points that our DFT code refines. The ions' harmonic response, the stiffness and the Berry phases are by finite differences on the k-point (¼, ¼, ¼), and in HSE06 on those four points.", "definitions": "Permittivities are relative and at fixed strain, stiffnesses are at fixed field, and piezoelectric constants are the proper ones. All are those of one domain, with no part from moving walls, hopping defects or a change of phase. Axes 1, 2 and 3 are x, y and z, which lie along or near each cell's a, b and c. In the polar phase a is the long axis, and c points along the polarisation as counted from the fluorite structure. The tetragonal phase has a cell like the fluorite's, and its fourfold axis is that of its largest shift, which is usually a. d33f is along c, with the plane across it clamped. A mean is a third of the trace. The effective polar frequency is that at which one vibration with all the Born charges' strength would give the ions' part of the permittivity. The shifts are means along axis 3, for a field or a strain along it, and linearity is tested only there. Coordinations are Hoppe's effective ones.", "known_errors": ["Mean errors of r²SCAN+rVV10 against measurements at room temperature, with marks that were set beforehand: monoclinic and polar fluorites' static permittivity, 17% on 4 values (mark 25%); bulk yttria-stabilised zirconia's static permittivity, 21% on 4 values (mark 20%) and 44% on 1 change with doping, which misses; doped tetragonal and cubic films' static permittivity, 41% on 6 values (mark 25%), which misses; yttria-stabilised zirconia's optical permittivity, 9% on 1 value (mark 10%).", "For HfO2 and its alloys alone, the sizes were off by these amounts: static permittivity −31 to +145% (8 values).", "For ZrO2 and its alloys alone, the sizes were off by these amounts: static permittivity −11 to +27% (6 values); optical permittivity +9% (1 value).", "Laboratories differ by up to about half on these permittivities. Stiffnesses, piezoelectric constants, strained films and uncompensated vacancies weren't checked against measurements.", "Against denser k-meshes, in one or two doped cells, the semilocal permittivities, stiffnesses and e33 moved by 0.2% at most, and the shears' e by under 2%, but the one k-point splits tetragonal HfO2's two equal principal values by up to 6%.", "In 16 polar cells VASP, along our DFT code's patterns of shifts, differed on average by 2.9% in the ions' part of ε33, 3.7% in e33 and 0.6% in C33.", "In 3 doped hafnias, the standard deviation between two or three quasi-random arrangements was 0 to 2% in the monoclinic phase's mean static permittivity, 1 to 5% in the polar one's, 18 to 39% in the tetragonal one's and 7 to 43% in e33.", "In 5 doped zirconias, the standard deviation between two or three quasi-random arrangements was 0 to 1% in the monoclinic phase's mean static permittivity, 1 to 10% in the polar one's, 2 to 7% in the tetragonal one's and 3 to 32% in e33."], "doubts": ["Some of these results are doubtful; see the notes after them."], "phases": {"polar orthorhombic (Pca2₁)": {"mean_static_permittivity": {"r²SCAN+rVV10": 22.6, "r²SCAN": 23.4, "PBEsol": 23.9, "LDA": 22.5, "HSE06": 22.5}, "static_permittivity_11_22_33": {"r²SCAN+rVV10": [19.7, 24.1, 24.1], "r²SCAN": [20.2, 25.1, 24.9], "PBEsol": [20.9, 25.9, 24.9], "LDA": [19.8, 24.3, 23.4], "HSE06": [19.5, 24.0, 24.1]}, "mean_optical_permittivity": {"r²SCAN+rVV10": 4.79, "r²SCAN": 4.77, "PBEsol": 5.21, "LDA": 5.21, "HSE06": 4.46}, "e33_C_per_m2": {"r²SCAN+rVV10": -1.52, "r²SCAN": -1.36, "PBEsol": -1.41, "LDA": -1.58, "HSE06": -1.32}, "e31_C_per_m2": {"r²SCAN+rVV10": -1.54, "r²SCAN": -1.8, "PBEsol": -1.48, "LDA": -1.16, "HSE06": -1.88}, "e32_C_per_m2": {"r²SCAN+rVV10": -1.62, "r²SCAN": -1.62, "PBEsol": -1.54, "LDA": -1.49, "HSE06": -1.55}, "e15_C_per_m2": {"r²SCAN+rVV10": -0.24, "r²SCAN": -0.3, "PBEsol": -0.24, "LDA": -0.16, "HSE06": -0.32}, "e24_C_per_m2": {"r²SCAN+rVV10": 0.68, "r²SCAN": 0.68, "PBEsol": 0.72, "LDA": 0.74, "HSE06": 0.58}, "d33_pm_per_V": {"r²SCAN+rVV10": -2.5, "r²SCAN": -1.9, "PBEsol": -2.3, "LDA": -3.1, "HSE06": -1.7}, "d31_pm_per_V": {"r²SCAN+rVV10": -2.3, "r²SCAN": -3.6, "PBEsol": -2.4, "LDA": -0.9, "HSE06": -4.2}, "d32_pm_per_V": {"r²SCAN+rVV10": -2.4, "r²SCAN": -2.3, "PBEsol": -2.4, "LDA": -2.3, "HSE06": -2.0}, "d15_pm_per_V": {"r²SCAN+rVV10": -2.7, "r²SCAN": -3.6, "PBEsol": -2.9, "LDA": -1.7, "HSE06": -4.0}, "d24_pm_per_V": {"r²SCAN+rVV10": 7.7, "r²SCAN": 7.8, "PBEsol": 8.7, "LDA": 8.5, "HSE06": 6.4}, "d33f_pm_per_V": {"r²SCAN+rVV10": -4.09, "r²SCAN": -3.63, "PBEsol": -3.91, "LDA": -4.27, "HSE06": -3.41}, "C11_C22_C33_GPa": {"r²SCAN+rVV10": [375, 388, 376], "r²SCAN": [352, 386, 380], "PBEsol": [361, 373, 364], "LDA": [398, 393, 377], "HSE06": [346, 396, 390]}, "C23_C13_C12_GPa": {"r²SCAN+rVV10": [129, 113, 149], "r²SCAN": [128, 105, 138], "PBEsol": [127, 113, 145], "LDA": [136, 130, 165], "HSE06": [130, 100, 134]}, "C44_C55_C66_GPa": {"r²SCAN+rVV10": [89, 88, 125], "r²SCAN": [87, 82, 119], "PBEsol": [83, 82, 118], "LDA": [88, 91, 128], "HSE06": [90, 80, 119]}, "Hill_bulk_and_shear_moduli_GPa": {"r²SCAN+rVV10": [213, 108], "r²SCAN": [206, 106], "PBEsol": [208, 102], "LDA": [225, 109], "HSE06": [206, 107]}, "gap_eV": {"r²SCAN+rVV10": 4.57, "r²SCAN": 4.57, "PBEsol": 4.03, "LDA": 4.05, "HSE06": 5.73}, "lattice_constants_A": {"r²SCAN+rVV10": [5.274, 5.063, 5.093], "r²SCAN": [5.29, 5.075, 5.109], "PBEsol": [5.265, 5.057, 5.086], "LDA": [5.218, 5.019, 5.044], "HSE06": [5.281, 5.07, 5.104]}, "what_explains_them_in_r²SCAN+rVV10": {"volume_per_cation_site_A3": 34.0, "density_g_per_cm3": 8.227, "by_element": {"Gd": {"coordination": 6.9, "bond_A": 2.283, "bader_charge_e": 2.23, "mean_born_charge_e": 4.03, "shift_against_O_pm_per_MV_per_cm": 0.98, "shift_against_O_pm_per_percent_of_strain": -1.93}, "Hf": {"coordination": 6.8, "bond_A": 2.134, "bader_charge_e": 2.73, "mean_born_charge_e": 5.22, "shift_against_O_pm_per_MV_per_cm": 0.76, "shift_against_O_pm_per_percent_of_strain": -1.03}, "Zr": {"coordination": 6.7, "bond_A": 2.146, "bader_charge_e": 2.69, "mean_born_charge_e": 5.3, "shift_against_O_pm_per_MV_per_cm": 0.81, "shift_against_O_pm_per_percent_of_strain": -1.06}, "O": {"coordination": 3.4, "bond_A": 2.143, "bader_charge_e": -1.36, "mean_born_charge_e": -2.62}, "F": {"coordination": 3.0, "bond_A": 2.21, "bader_charge_e": -0.82, "mean_born_charge_e": -1.57, "shift_against_O_pm_per_MV_per_cm": -0.6, "shift_against_O_pm_per_percent_of_strain": 1.86}}, "largest_shear_stress_that_the_held_shape_leaves_GPa": 1.0, "anions'_mean_polar_shift_A": 0.285, "vacancies'_and_guest_anions'_sites": [{"what": "F", "bonded_sites": ["Gd", "Hf", "Zr"], "nearest_dopant_A": 2.0}, {"what": "F", "bonded_sites": ["Gd", "Hf", "Zr"], "nearest_dopant_A": 2.0}], "effective_polar_frequency_per_cm": 303, "ions'_part_of_the_permittivity_33": {"linear": 19.4, "between fields of ±1 MV/cm": 19.4}, "with_the_ions_clamped": {"e33_C_per_m2": 0.6, "C33_GPa": 425}, "ions'_part_of_e33_C_per_m2": {"linear": -2.12, "between strains of ±0.5%": -2.12}}}, "tetragonal (P4₂/nmc)": {"mean_static_permittivity": {"r²SCAN+rVV10": 47.6, "r²SCAN": 38.0, "PBEsol": 50.5, "LDA": 41.6, "HSE06": 34.9}, "static_permittivity's_principal_values": {"r²SCAN+rVV10": [19.5, 59.8, 63.6], "r²SCAN": [20.3, 38.3, 55.4], "PBEsol": [20.9, 63.1, 67.4], "LDA": [21.2, 49.6, 53.8], "HSE06": [20.1, 34.4, 50.1]}, "mean_optical_permittivity": {"r²SCAN+rVV10": 4.83, "r²SCAN": 4.78, "PBEsol": 5.25, "LDA": 5.28, "HSE06": 4.48}, "Hill_bulk_and_shear_moduli_GPa": {"r²SCAN+rVV10": [190, 59]}, "gap_eV": {"r²SCAN+rVV10": 4.76, "r²SCAN": 4.67, "PBEsol": 4.2, "LDA": 4.17, "HSE06": 5.87}, "lattice_constants_A": {"r²SCAN+rVV10": [5.205, 5.091, 5.102], "r²SCAN": [5.229, 5.114, 5.122], "PBEsol": [5.19, 5.083, 5.094], "LDA": [5.123, 5.042, 5.055], "HSE06": [5.219, 5.108, 5.115]}, "share_of_Hf_and_Zr_with_eight_bonds_of_those_that_vacancies_allow": {"r²SCAN+rVV10": 0.87, "r²SCAN": 0.5, "PBEsol": 0.87, "LDA": 0.9, "HSE06": 0.5}, "what_explains_them_in_r²SCAN+rVV10": {"volume_per_cation_site_A3": 33.8, "density_g_per_cm3": 8.276, "by_element": {"Gd": {"coordination": 7.6, "bond_A": 2.329, "bader_charge_e": 2.23, "mean_born_charge_e": 4.05, "shift_against_O_pm_per_MV_per_cm": 2.04}, "Hf": {"coordination": 6.4, "bond_A": 2.128, "bader_charge_e": 2.73, "mean_born_charge_e": 5.26, "shift_against_O_pm_per_MV_per_cm": 2.66}, "Zr": {"coordination": 6.8, "bond_A": 2.158, "bader_charge_e": 2.7, "mean_born_charge_e": 5.37, "shift_against_O_pm_per_MV_per_cm": 2.26}, "O": {"coordination": 3.3, "bond_A": 2.151, "bader_charge_e": -1.36, "mean_born_charge_e": -2.65}, "F": {"coordination": 2.6, "bond_A": 2.192, "bader_charge_e": -0.81, "mean_born_charge_e": -1.59, "shift_against_O_pm_per_MV_per_cm": -0.52}}, "largest_shear_stress_that_the_held_shape_leaves_GPa": 0.4, "anions'_mean_tetragonal_shift_along_a_b_c_A": [0.26, 0.0, 0.06], "vacancies'_and_guest_anions'_sites": [{"what": "F", "bonded_sites": ["Gd", "Hf", "Zr", "Zr"], "nearest_dopant_A": 2.1}, {"what": "F", "bonded_sites": ["Hf", "Hf", "Zr", "Zr"], "nearest_dopant_A": 4.1}], "effective_polar_frequency_per_cm": 196, "ions'_part_of_the_permittivity_33": {"linear": 57.3, "between fields of ±1 MV/cm": 59.1}}}, "monoclinic (P2₁/c)": {"mean_static_permittivity": {"r²SCAN+rVV10": 18.3, "r²SCAN": 18.7, "PBEsol": 19.2, "LDA": 18.1, "HSE06": 18.0}, "static_permittivity's_principal_values": {"r²SCAN+rVV10": [15.3, 19.0, 20.6], "r²SCAN": [15.7, 19.3, 21.0], "PBEsol": [16.0, 19.8, 21.6], "LDA": [15.1, 18.8, 20.5], "HSE06": [15.5, 18.5, 20.1]}, "mean_optical_permittivity": {"r²SCAN+rVV10": 4.64, "r²SCAN": 4.6, "PBEsol": 5.01, "LDA": 5.03, "HSE06": 4.3}, "Hill_bulk_and_shear_moduli_GPa": {"r²SCAN+rVV10": [174, 93]}, "gap_eV": {"r²SCAN+rVV10": 4.37, "r²SCAN": 4.38, "PBEsol": 3.81, "LDA": 3.8, "HSE06": 5.54}, "lattice_constants_A": {"r²SCAN+rVV10": [5.3, 5.144, 5.225], "r²SCAN": [5.338, 5.169, 5.221], "PBEsol": [5.308, 5.147, 5.211], "LDA": [5.252, 5.102, 5.177], "HSE06": [5.339, 5.175, 5.204]}, "what_explains_them_in_r²SCAN+rVV10": {"angles_deg": [90.0, 90.0, 99.1], "volume_per_cation_site_A3": 35.17, "density_g_per_cm3": 7.953, "by_element": {"Gd": {"coordination": 6.8, "bond_A": 2.275, "bader_charge_e": 2.21, "mean_born_charge_e": 4.02, "shift_against_O_pm_per_MV_per_cm": 0.5}, "Hf": {"coordination": 6.7, "bond_A": 2.129, "bader_charge_e": 2.72, "mean_born_charge_e": 5.16, "shift_against_O_pm_per_MV_per_cm": 0.53}, "Zr": {"coordination": 6.7, "bond_A": 2.142, "bader_charge_e": 2.68, "mean_born_charge_e": 5.22, "shift_against_O_pm_per_MV_per_cm": 0.55}, "O": {"coordination": 3.4, "bond_A": 2.14, "bader_charge_e": -1.35, "mean_born_charge_e": -2.59}, "F": {"coordination": 2.8, "bond_A": 2.213, "bader_charge_e": -0.81, "mean_born_charge_e": -1.54, "shift_against_O_pm_per_MV_per_cm": -0.1}}, "largest_shear_stress_that_the_held_shape_leaves_GPa": 0.5, "vacancies'_and_guest_anions'_sites": [{"what": "F", "bonded_sites": ["Gd", "Zr", "Zr"], "nearest_dopant_A": 2.1}, {"what": "F", "bonded_sites": ["Gd", "Hf", "Zr"], "nearest_dopant_A": 2.0}], "effective_polar_frequency_per_cm": 341, "ions'_part_of_the_permittivity_33": {"linear": 14.4, "between fields of ±1 MV/cm": 14.4}}}}, "changes": {"from": "Hf0.5Zr0.5O2, stress-free", "the polar phase's mean static permittivity": {"r²SCAN+rVV10": -0.3, "r²SCAN": -0.2, "PBEsol": -0.3, "LDA": -0.2, "HSE06": -0.2, "methods_agree_on_the_sign": "too close to tell"}, "the polar phase's e33, in C/m²": {"r²SCAN+rVV10": 0.0, "r²SCAN": 0.01, "PBEsol": 0.03, "LDA": 0.03, "HSE06": 0.03, "methods_agree_on_the_sign": "too close to tell"}, "the polar phase's d33 with its plane clamped, in pm/V": {"r²SCAN+rVV10": -0.21, "r²SCAN": -0.15, "PBEsol": -0.09, "LDA": -0.11, "HSE06": -0.09, "methods_agree_on_the_sign": "yes"}, "the tetragonal phase's mean static permittivity": {"r²SCAN+rVV10": -12.6, "r²SCAN": -39.3, "PBEsol": -12.9, "LDA": -4.6, "HSE06": -28.0, "methods_agree_on_the_sign": "yes"}, "the monoclinic phase's mean static permittivity": {"r²SCAN+rVV10": -0.2, "r²SCAN": -0.1, "PBEsol": -0.2, "LDA": -0.4, "HSE06": -0.1, "methods_agree_on_the_sign": "too close to tell"}}, "r²SCAN+rVV10_structure_of_the_polar_phase": {"cell_A": [[10.547, 0.0, 0.0], [0.0, 10.125, 0.0], [0.0, 0.0, 10.187]], "fractional_positions": {"Gd": "0.9853 0.9880 0.9941; 0.7651 0.4843 0.7473", "Hf": "0.9840 0.9893 0.5012; 0.0179 0.7583 0.2503; 0.9833 0.4915 0.4995; 0.0165 0.2579 0.7482; 0.7343 0.7580 0.4976; 0.7323 0.2553 0.4981; 0.5076 0.7636 0.7476; 0.5148 0.7593 0.2494; 0.4862 0.4927 0.0008; 0.4853 0.4892 0.5009; 0.5155 0.2562 0.7492; 0.2657 0.9906 0.2508; 0.2353 0.7568 0.9997; 0.2337 0.7577 0.4986; 0.2424 0.2663 0.9982", "Zr": "0.0163 0.7544 0.7474; 0.9869 0.4907 0.0003; 0.0131 0.2658 0.2606; 0.7638 0.9907 0.7459; 0.7670 0.9925 0.2541; 0.7358 0.7653 0.0110; 0.7658 0.4934 0.2493; 0.7339 0.2581 0.0012; 0.4826 0.9930 0.0000; 0.4836 0.9902 0.4993; 0.5152 0.2589 0.2501; 0.2615 0.9907 0.7511; 0.2667 0.4915 0.7478; 0.2676 0.4936 0.2508; 0.2350 0.2562 0.4996", "O": "0.8580 0.8497 0.8707; 0.8834 0.8518 0.6225; 0.8690 0.8548 0.3765; 0.8774 0.8468 0.1317; 0.9420 0.5901 0.8234; 0.8221 0.5919 0.5546; 0.9380 0.5872 0.3141; 0.8135 0.5870 0.0618; 0.8768 0.3409 0.8799; 0.8870 0.3476 0.6185; 0.8653 0.3557 0.3758; 0.8867 0.3577 0.1283; 0.9305 0.0866 0.7966; 0.8125 0.0832 0.5579; 0.9368 0.0902 0.3184; 0.8106 0.0946 0.0777; 0.6112 0.8907 0.8763; 0.6315 0.8873 0.6257; 0.6152 0.8916 0.3762; 0.6314 0.8977 0.1286; 0.5731 0.6520 0.5784; 0.6848 0.6634 0.3162; 0.5675 0.6604 0.0706; 0.6093 0.3876 0.8784; 0.6259 0.3822 0.6176; 0.6170 0.3953 0.3735; 0.6343 0.3950 0.1250; 0.6810 0.1577 0.8201; 0.5676 0.1518 0.5734; 0.6812 0.1601 0.3215; 0.5617 0.1607 0.0704; 0.3652 0.8548 0.8737; 0.3818 0.8533 0.6236; 0.3653 0.8538 0.3734; 0.3848 0.8569 0.1241; 0.4413 0.5906 0.8209; 0.3207 0.5908 0.5688; 0.4366 0.5911 0.3212; 0.3191 0.5903 0.0700; 0.3666 0.3563 0.8736; 0.3838 0.3531 0.6238; 0.3668 0.3568 0.3740; 0.3860 0.3575 0.1228; 0.4287 0.0910 0.8202; 0.3157 0.0885 0.5706; 0.4321 0.0896 0.3204; 0.3087 0.0920 0.0711; 0.1224 0.8818 0.8678; 0.1337 0.8929 0.6209; 0.1165 0.8944 0.3750; 0.1398 0.8882 0.1288; 0.1890 0.6547 0.8217; 0.0716 0.6558 0.5695; 0.1847 0.6600 0.3215; 0.0686 0.6594 0.0716; 0.1205 0.3912 0.8766; 0.1340 0.3918 0.6260; 0.1169 0.3961 0.3778; 0.1378 0.3912 0.1269; 0.1759 0.1532 0.8321; 0.0686 0.1575 0.5677; 0.1827 0.1603 0.3165", "F": "0.6804 0.6696 0.8246; 0.0661 0.1738 0.0737"}}, "notes_on_the_results": {"doubts": ["In r²SCAN and HSE06 the tetragonal cell has distorted with the cell's own period, and only 50% of the Hf and Zr that could have eight bonds keep them. That can halve its permittivity. The other methods are in a less distorted form."]}, "run_times": ["one phase's search with PET-MAD, and its r²SCAN+rVV10 relaxations in our DFT code, 6 runs (96 atoms): 1,071 to 3,000 s each on 8 vCPUs (AMD EPYC, Intel Xeon).", "r²SCAN+rVV10 relaxations and responses to fields and strains, for 3 phases, in our DFT code (96 atoms): 6,907 s on 16 vCPUs (Intel Xeon).", "the phases relaxed again in r²SCAN, in our DFT code, with steps from PET-MAD (96 atoms): 362 s on 8 vCPUs (AMD EPYC).", "r²SCAN relaxations and responses to fields and strains, for 3 phases, in our DFT code (96 atoms): 2,576 s on 16 vCPUs (Intel Xeon 6975P-C).", "the phases relaxed again in PBEsol, in our DFT code, with steps from PET-MAD (96 atoms): 213 s on 8 vCPUs (AMD EPYC).", "PBEsol relaxations and responses to fields and strains, for 3 phases, in our DFT code (96 atoms): 1,905 s on 16 vCPUs (Intel Xeon 6975P-C).", "the phases relaxed again in LDA, in our DFT code, with steps from PET-MAD (96 atoms): 241 s on 8 vCPUs (AMD EPYC).", "LDA relaxations and responses to fields and strains, for 3 phases, in our DFT code (96 atoms): 1,954 s on 16 vCPUs (Intel Xeon).", "HSE06 relaxations and responses to fields and strains, for 3 phases, in our DFT code (96 atoms): 521 s on one H100."]}